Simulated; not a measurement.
{"formula": "MgInSn4", "space_group": "P2_1/c", "property": "Mössbauer parameters", "of": {"nucleus": "119Sn"}, "method": {"name": "r²SCAN", "program": "dft", "known_error": "In our tests its isomer shifts missed 27 measured ones by 0.12 mm/s on average, and its splittings were typically a quarter off, and too large for tin(II)."}, "notes": ["The parameters are for atoms at rest. Velocities are for the γ ray of 23.87 keV. The splitting has the sign of eQVzz, for the excited level's tabulated quadrupole moment Q of −132 mb (Stone, IAEA, INDC(NDS)-0833, 2021). A site's number counts its element's sites in the structure's order.", "The isomer shift is against CaSnO₃ or SnO₂, from the density at the nucleus by a straight line that is fitted to the measured shifts of 27 sites. How well it ranks similar crystals hasn't been tested.", "Spin–orbit coupling is left out, which can move the gradients at and beside In and Sn. In our tests it moved some heavy elements' by next to nothing, and Bi's in Bi₂Se₃ by over half.", "Where the asymmetry is near 1, the signs and Vzz's axis say little.", "The remaining notes are on the crystal's structure and ground state.", "r²SCAN puts grey tin, the reference for Sn, about 0.1 eV per atom too far below white tin, the metal (against the real difference in Mehl et al., arXiv:2010.07168). So a metal's formation energy can be about 0.1 eV too high for each Sn atom, as our fit to measured intermetallics also finds, with a wide scatter. That changes its energy above the hull only where elemental Sn is a competing phase."], "values": {"sites": {"Sn1": {"isomer_shift_mm_per_s": 2.69, "quadrupole_splitting_mm_per_s": 0.48, "Vzz_1e21_V_per_m2": -5.18, "asymmetry": 0.83, "Vzz_axis": "at 38° to its shortest bond (to Mg)"}, "Sn2": {"isomer_shift_mm_per_s": 2.79, "quadrupole_splitting_mm_per_s": -0.23, "Vzz_1e21_V_per_m2": 2.48, "asymmetry": 0.8, "Vzz_axis": "towards a neighbouring Sn"}}, "mean_isomer_shift_mm_per_s": 2.74}, "structure": {"cell": {"a": 6.391, "b": 9.174, "c": 5.686, "beta": 107.43}, "sites": [["Mg", "2a", 0, 0, 0], ["In", "2b", 0.5, 0, 0], ["Sn", "4e", 0.0965, 0.1594, 0.5672], ["Sn", "4e", 0.3994, 0.661, 0.9439]], "relaxed_in": "r²SCAN", "starting_structure": "a calculated one from the Alexandria database"}, "ground_state": {"method": "r²SCAN", "program": "dft", "energy_above_hull_meV_per_atom": 177, "magnetic_order": "none"}, "notes_on_the_results": {"notes": ["At Sn2, a coarser mesh of k-points changes the quadrupole splitting by 0.02 mm/s.", "By Löwdin's projections, Sn1's valence shell holds 1.68 s and 2.63 p electrons, of which the p orbital along the axis of Vzz holds 0.96 electrons, and the two across it 0.84 each on average; Sn2's valence shell holds 1.62 s and 2.40 p electrons, of which the p orbital along the axis of Vzz holds 0.76 electrons, and the two across it 0.82 each on average. These counts move charge from anions to cations, so they compare only between sites with like neighbours, and to about 0.03 electron. In our tests an imbalance of under 0.2 electron followed the gradient poorly. In a few test crystals an s electron was worth about +3.6 mm/s of shift, and a p electron −0.4."]}, "run_times": {"this_property": ["r²SCAN single point with electric field gradients, 2 runs (12 atoms): 16 s (280 k-points) and 38 s (600 k-points) on 16 vCPUs (Intel Xeon).", "r²SCAN single point (12 atoms, 288 k-points): 18 s on 16 vCPUs (Intel Xeon).", "Together these used 19 vCPU-minutes."]}}